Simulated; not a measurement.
{"formula": "Al2(HPO3)3", "space_group": "P6_3/m", "property": "large polarons", "method": {"name": "r²SCAN, by Fröhlich's model and Feynman's solution of it, from the band masses, the Born charges and the vibrations at Γ", "program": "dft", "known_error": "In our tests on six simple semiconductors and halides, the electrons' coupling lay within 20% of the value that follows from measurements in five (listed by Devreese, arXiv:cond-mat/0004497) and was half of it in CuCl (whose measured phonon we took from memory), and holes, edges of d or f bands and compounds of Pb, Bi or Po weren't tested."}, "notes": ["Masses are in electron masses, at the polar phonons' energy from each band edge, and α is the Fröhlich coupling. The model leaves out short-range forces, which can trap a carrier whatever its α.", "Here k is in the reciprocal vectors of the cell that is given.", "The remaining notes are on the crystal's structure and ground state.", "The gap in r²SCAN is typically 20 to 30% too narrow, by our tests."], "structure": {"cell": {"a": 7.878, "c": 7.105}, "sites": [["Al", "4f", "1/3", "2/3", 0.0555], ["H", "6h", 0.0152, 0.1764, 0.25], ["P", "6h", 0.3612, 0.0495, 0.25], ["O", "6h", 0.1367, 0.5175, 0.25], ["O", "12i", 0.1654, 0.7217, 0.571]], "relaxed_in": "r²SCAN", "starting_structure": "a measured one from the Crystallography Open Database"}, "values": {"electron_frohlich_coupling": 3.82, "electron_polaron_binding_meV": 360, "electron_polaron_mass_m_e": 7.7, "hole_frohlich_coupling": null, "hole_polaron_binding_meV": null, "hole_polaron_mass_m_e": null, "mean_longitudinal_polar_phonon_meV": 89}, "ground_state": {"method": "r²SCAN", "program": "dft", "energy_above_hull_meV_per_atom": 0, "magnetic_order": "none"}, "notes_on_the_results": {"notes": ["ε∞ is 2.48 and ε₀ is 5.05, and 1/ε∞ − 1/ε₀, as a mean over directions, is 0.205. The longitudinal polar modes that screen most lie between 43 and 158 meV. One mean stands for them only roughly.", "Electrons, at Γ: the conductivity mass is 3.1, and α uses ⟨√m⟩² = 2.2. Summed over the polar modes, α is 3.82, and with a mean phonon of 89 meV the length √(ħ/2mω) is 4.4 Å. The polaron is bound by 360 meV, and its mass is 7.7. So heavy a carrier, with so short a length, may really be a small polaron, which this model doesn't describe. Many carriers would lie further from the edge than the band was followed, so the conductivity mass and the polaron's mass are rough. The band is no ellipsoid, and by a rough estimate its warping could change the polaron's mass by a tenth to a fifth. Another valley at a point near k = (0, 0, 0.49), 0.05 eV further from the gap, is left out.", "Holes, at M: by our interpolation, one of their bands is flat, or curves the other way, in some direction, so no mass is given, and the model isn't applied.", "Each band within 0.12 eV of an edge is calculated out to 0.4 Å⁻¹ from it, and interpolated smoothly between the calculated directions. The conductivity mass is from the carriers' mean squared speed in those bands, by Boltzmann's weights. Their kT is set to two fifths of the phonons' energy, so that a parabolic band's current would be carried at that energy.", "For the coupling and the range of masses, a band is taken as a parabola in each direction, which understates α and the polaron's mass where it flattens further out. Where it doesn't reach the phonons' energy, the parabola is fitted where it comes nearest to that, and is rough. In the coupling, a split-off band counts by its Boltzmann factor at 300 K, or is left out if it's over 0.04 eV away and flat in some direction. A polaron's mass is the conductivity mass times the factor that Feynman's whole solution gives for the ellipsoid that best fits its band."]}, "run_times": {"this_property": ["r²SCAN DFPT Γ-point phonons, permittivity and Born charges with their ground state (34 atoms, 36 k-points, further k-points of its own for the field's response): 57 s on 16 vCPUs (Intel Xeon).", "r²SCAN single point with band energies, 2 runs (34 atoms, 36 k-points): 10 s (bands at 49 k-points) and 16 s (bands at 91 k-points) on 16 vCPUs (Intel Xeon).", "r²SCAN single point with band energies, 3 runs (34 atoms, 36 k-points, bands at 3 k-points): 14 to 15 s each on 4 vCPUs (Intel Xeon), summing to 43 s.", "Together these used 25 vCPU-minutes."]}}